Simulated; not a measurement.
{"formula": "Cs2RbRh3F12", "space_group": "R-3m", "property": "electric field gradients and quadrupole couplings", "method": {"name": "r²SCAN", "program": "dft", "known_error": "In our tests on 74 crystals, 83 quadrupole couplings of various elements lay typically 10% from the measured ones, and within 25% four times in five, though small ones can be far off."}, "notes": ["The gradients are for atoms at rest. Vzz is the tensor's principal value of largest size. A coupling is the size of eQVzz/h, for the isotope's tabulated quadrupole moment Q (Stone, IAEA, INDC(NDS)-0833, 2021). A site's number counts its element's sites in the structure's order.", "The remaining notes are on the crystal's structure and ground state.", "In our tests on compounds of Rh, Ir, Pd, Pt or Au with oxygen or a halogen, the gap in r²SCAN was typically 30 to 50% narrower than HSE06's, which may itself be too wide."], "structure": {"cell": {"a": 7.401, "c": 19.518}, "sites": [["Cs", "6c", 0, 0, 0.3818], ["Rb", "3a", 0, 0, 0], ["Rh", "9d", 0.5, 0, 0.5], ["F", "18h", 0.1346, 0.8654, 0.1488], ["F", "18h", 0.1428, 0.8572, 0.7341]], "relaxed_in": "r²SCAN", "starting_structure": "a calculated one from the Alexandria database"}, "values": {"sites": {"Cs": {"Vzz_1e21_V_per_m2": -6.67, "asymmetry": 0.0, "isotope": "133Cs", "quadrupole_coupling_size_MHz": 0.553, "highest_NQR_line_MHz": 0.118}, "Rb": {"Vzz_1e21_V_per_m2": 4.02, "asymmetry": 0.0, "Vzz_axis": "along c", "isotope": "87Rb", "quadrupole_coupling_size_MHz": 13.0, "highest_NQR_line_MHz": 6.49}, "Rh": {"Vzz_1e21_V_per_m2": -13.0, "asymmetry": 0.01}, "F1": {"Vzz_1e21_V_per_m2": 16.9, "asymmetry": 0.62}, "F2": {"Vzz_1e21_V_per_m2": 16.8, "asymmetry": 0.06}}}, "ground_state": {"method": "r²SCAN", "program": "dft", "energy_above_hull_meV_per_atom": 0, "magnetic_order": "none"}, "run_times": {"this_property": ["r²SCAN single point with electric field gradients (18 atoms, 5×5×5 k-mesh): 12 s on 4 vCPUs (Intel Xeon)."]}}